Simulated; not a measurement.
{"formula": "KCaMoF6", "space_group": "P-31c", "property": "Bader charges", "method": {"name": "r²SCAN+U (U = 2.7 eV on Mo), with Bader's analysis of the density", "program": "our DFT code", "known_error": "In our tests on over 100 crystals, our DFT code's and VASP's mean charges of an element differed by 0.01 e in the median, and by about 0.3 e at most, in perchlorates, where our DFT code's match a calculation with all the electrons."}, "notes": ["A Bader charge is not an oxidation state: in a salt it's usually smaller, and in an alloy it also counts how the atoms share the space.", "Our own script averages the atoms' charges, and gives any maximum of the density on a bond between two like atoms of a non-metal or metalloid to those atoms.", "The remaining notes are on the crystal's structure and ground state.", "The gap in r²SCAN+U may be too narrow, but a U on Mo or W can also open a gap in a crystal that is really a metal.", "r²SCAN+U can choose the wrong magnetic order, or give one to a crystal that really has none."], "caution": "The crystal's structure or ground state is in some doubt; see the notes after the results.", "values": {"mean_charges_e": {"K": 0.92, "Ca": 1.69, "Mo": 2.15, "F": -0.79}, "mean_basin_volumes_Å3": {"K": 20.6, "Ca": 12.2, "Mo": 13.3, "F": 17.9}}, "structure": {"cell": {"a": 5.871, "c": 10.627}, "sites": [["K", "2b", 0, 0, 0], ["Ca", "2c", "1/3", "2/3", 0.25], ["Mo", "2d", "2/3", "1/3", 0.25], ["F", "12i", 0.0243, 0.377, 0.6471]], "relaxed_in": "r²SCAN+U (U = 2.7 eV on Mo)", "starting_structure": "a calculated one from the Alexandria database"}, "ground_state": {"method": "r²SCAN+U", "program": "our DFT code", "energy_above_hull_meV_per_atom": 43, "magnetic_order": "ferromagnetic", "kind_of_order_is_decided_in_this_method": false}, "notes_on_the_results": {"notes": ["The basins leave out 3% of the cell, where the density is under 0.001 electrons per bohr³.", "The remaining notes are on the crystal's structure and ground state.", "The magnetic order is undecided, since the lowest states are too close to rank with confidence.", "The gap depends on the order: in r²SCAN+U and on the same k-points, another state, with opposed spins and no net moment, has a gap that is 0.12 eV wider."]}, "run_times": {"this_property": ["Our DFT code, r²SCAN+U single point with Bader charges (18 atoms, 150 k-points, spin-polarised): 31 s on 16 vCPUs (Intel Xeon)."]}}